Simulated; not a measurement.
{"formula": "BAs", "space_group": "F-43m", "property": "relaxed structure and ground state", "method": {"name": "vdW-DF2", "program": "VASP 6.6.1", "in_general": "The crystal is relaxed with density functional theory in VASP, a plane-wave PAW code, using vdW-DF2, a nonlocal van der Waals functional, with spin. DFT starts from a learned potential's guess (PET-MAD or PET-OMat) where that lies near the starting structure, and from the starting structure too where the guess goes far. A few collinear magnetic orders are tried wherever a moment survives, and the relaxation keeps the starting symmetry unless such an order lowers it. All this is at 0 K, for perfectly ordered crystals, without zero-point energy, spin–orbit coupling or a Hubbard U. VASP gives the energies, forces and stresses, and our own optimiser moves the atoms and the cell, with the stress corrected for the finite cutoff."}, "values": {"volume_Å3_per_atom": 14.75, "density_g_per_cm3": 4.83, "formation_energy_eV_per_atom": 0.081, "band_gap_eV": 1.53, "least_direct_gap_eV": 3.28, "magnetic_order": "none"}, "structure": {"cell": {"a": 4.905}, "sites": [["B", "4a", 0, 0, 0], ["As", "4c", 0.25, 0.25, 0.25]], "relaxed_in": "vdW-DF2", "starting_structure": "a measured one from the Crystallography Open Database", "before_relaxation": {"space_group": "F-43m", "cell": {"a": 4.777}, "sites": [["B", "4a", 0, 0, 0], ["As", "4c", 0.25, 0.25, 0.25]]}}, "measured": ["Measured at an unlisted temperature: a = 4.777 Å (Wyckoff, Crystal Structures, volume 1, 1963; COD 9008833). The relaxed volume is 8.3% larger."], "notes_on_the_results": {"notes": ["Relaxed BAs: space group F-43m, 2 atoms in the primitive cell, 14.75 Å³ per atom, 4.83 g/cm³", "Neighbours: B has 4 As at 2.12 Å. As has 4 B at 2.12 Å.", "Formation energy: 0.081 eV per atom, from α-rhombohedral B (space group R-3m) and grey As (space group R-3m).", "Magnetism: no moments survive from a start with parallel spins.", "Band gap (vdW-DF2): 1.53 eV, indirect, from Γ to a point near k = (0.78, 0, 0). The least direct gap is 3.28 eV, at a point near k = (0.06, 0.03, 0). Here k is in the reciprocal axes of the conventional cell."]}, "run_times": {"this_calculation": ["VASP, vdW-DF2 single point, 2 runs (2 atoms): 11 s (9×9×9 k-mesh) and 16 s (6×6×6 k-mesh, spin-polarised, light settings) on 16 vCPUs (AMD EPYC).", "The learned potential PET-OMat, finite-difference Hessian to precondition DFT's relaxation (2 atoms): 10 s on 4 vCPUs (AMD EPYC).", "VASP, vdW-DF2 relaxation (2 atoms, 6×6×6 k-mesh, 3 steps): 13 s on 16 vCPUs (Intel Xeon).", "VASP, vdW-DF2 single point with band energies (2 atoms, 7×7×7 k-mesh, bands at 116 k-points): 17 s on 16 vCPUs (AMD EPYC).", "Together these used 16 vCPU-minutes."]}}